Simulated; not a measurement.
{"title": "H* + H* → H₂(g), at the two atoms of one dimer (Si–H and Si–H) on H-covered Si(001)-2×1, with one C atom just under the site", "sort": "recombinative desorption", "process": "epitaxy on Si from the vapour, or its doping, pretreatment or contamination", "equation": "H* + H* → H₂(g)", "surface": "H-covered Si(001)-2×1, with one C atom just under the site: rows of dimers, eight to a cell. Each dangling bond bears H. The site is the two atoms of one dimer (Si and Si), which each bear H. In the equation, * marks a group on the surface.", "series": [{"series": "recombinative desorption, as a guest atom changes (reaction: H* + H* → H₂(g); crystal: Si; face: (001)-2×1; cover of the other sites: H; at the two atoms of one dimer (Si–H and Si–H))", "what_changes": "a guest atom", "here": "with one C atom just under the site"}, {"series": "recombinative desorption, as the cover of the other sites changes (reaction: H* + H* → H₂(g); crystal: Si; face: (001)-2×1; a guest atom: with one C atom just under the site; at the two atoms of one dimer (Si–H and Si–H))", "what_changes": "the cover of the other sites", "here": "H"}, {"series": "recombinative desorption, as the reaction changes (crystal: Si; face: (001)-2×1; cover of the other sites: H; site: the two atoms of one dimer; a guest atom: with one C atom just under the site)", "what_changes": "the reaction", "here": "H* + H* → H₂(g), at the two atoms of one dimer (Si–H and Si–H)"}, {"series": "recombinative desorption, as the site changes (reaction: H* + H* → H₂(g); crystal: Si; face: (001)-2×1; cover of the other sites: H; a guest atom: with one C atom just under the site)", "what_changes": "the site", "here": "at the two atoms of one dimer (Si–H and Si–H)"}], "method": {"slab": "The slab has 7 atomic layers, and was built at the bulk's r²SCAN+rVV10 lattice constants. Its lowest two layers are held, as is the underside's ending of H. The top's reconstruction and cover were chosen, and weren't tested against others. For this record DFT relaxed all but the 64 held atoms of the slab's 160 (Si₁₁₁CH₄₈), in a periodic cell of 15.37 by 15.37 Å at 90° (2.36 nm²) that is 25 Å high.", "dft": "Plane-wave PAW DFT in our DFT code, with a cutoff of 510 eV (around which the plane waves fade out), the single k-point (0.25, 0.25), Gaussian smearing of 0.02 eV and a dipole correction. Each gas is one molecule in a box, at the same cutoff. Structures were converged on r²SCAN+rVV10's own forces, to 0.03 eV/Å unless a doubt says otherwise, by our optimiser, in which a learned potential only chooses the next point. Each energy is then a single point with a search for lower electronic states, magnetic ones included. The values in HSE06-D3(BJ), rev-vdW-DF2 and RPBE are such single points on r²SCAN+rVV10's structures, and not those methods' own minima or saddles. RPBE has no dispersion term, so can put a state that dispersion binds, as it does a large adsorbed molecule, far too high.", "search": "Paths were searched with the potential PET-MAD (PET-MAD-S 1.6, learned from r²SCAN without spin), with D3(BJ) added. From 3 choices of reacting atoms it relaxed 96 poses with the bonds half made, tried to climb from 3 of them to saddles, and drove the bonds from 10 other starts, and found 13 paths, repeats included. 3 of the lowest paths were then tried in DFT. The record gives one that runs downhill from the gas if there is one, and otherwise the lowest, preferring those without side reactions. Each saddle has a negative curvature in DFT, and was followed down on both sides. A lower path, or another reaction altogether, may exist.", "clusters": "A value “on a cluster” is the slab's in HSE06-D3(BJ), plus the named method's less HSE06-D3(BJ)'s on CH16Si9, which is cut from each structure around the reacting atoms, with H on its 14 cut bonds. A gas is its own cluster. Those runs are our DFT code's, all-electron and scalar-relativistic, with the functionals in x2c-TZVPPall with added diffuse functions, and with no counterpoise correction. CCSD(T) is on restricted Hartree–Fock orbitals, with a frozen core and frozen natural orbitals, in x2c-TZVPPall, and MP2 adds the step to x2c-QZVPPall with diffuse functions, without extrapolating. Whatever the cluster leaves out, such as most of a molecule's binding by dispersion, stays the hybrid's. As a test of the cut, the change from r²SCAN+rVV10 to HSE06-D3(BJ) in the barrier differs by 0.02 eV between cluster and slab, or 1% of that value.", "zero_point_terms": "They are harmonic, from the vibrations of 8 atoms at and around the reacting bonds, with all the others held. Each is for r²SCAN+rVV10's own states, and needn't suit a method whose value is between others."}, "known_errors": ["This sort of step missed our check against measurements. Against 6 measured barriers to the desorption of H₂ from Si, Ge and diamond, and of HCl and HBr from Ge, with zero-point terms added and the lowest of our mechanisms for each, r²SCAN+rVV10 was off by 0.33 eV on average (15% of their mean size), and too high in 4. On the same structures the error was 0.34 eV (15%) in HSE06-D3(BJ), 0.43 eV (19%) in rev-vdW-DF2, 0.49 eV (21%) in RPBE. Of 8 differences over 0.3 eV between those cases, r²SCAN+rVV10 had the right sign in 8, and was off by 0.63 eV (39%) on average. Most of the references rest on desorption peaks with an assumed prefactor, and are uncertain by about 15%. The largest misses, on diamond, are each for one mechanism. ", "In 94 random steps of this kind, a second search with two to four times the tries found a path more than 0.1 eV lower, or one with no barrier, in 6, where barriers averaged 1.0 eV. Six slower ones hadn't ended, and neither search can find a mechanism that wasn't among its routes.", "On our structures, mostly of non-metals, VASP's single points repeated 133 of r²SCAN+rVV10's barriers to 0.008 eV on average (1% of their mean size), and 159 reaction energies to 0.012 eV (1%). A finer k-mesh moved such values by under 0.01 eV on average (under 1%), and by 0.17 eV at most.", "Energies are electronic ones, extrapolated to no smearing, with no zero-point, thermal or entropy terms and no spin–orbit coupling. They hold for this slab and coverage, and the slab's size wasn't varied for this case."], "reacting_bonds": {"site_and_mechanism": "the two groups join and leave", "bonds_to_form": ["H159–H160"], "bonds_to_break": ["Si11–H159", "Si12–H160"], "pairs_that_the_search_drew_together": ["Si11–H160"]}, "outcome": "One saddle was found on the path.", "values": [{"quantity": "barrier", "definition": "The energy of the saddle less that of the surface before the step.", "eV": {"r²SCAN+rVV10": 2.66, "CCSD(T) on a cluster": 2.86, "HSE06-D3(BJ)": 2.62, "rev-vdW-DF2": 2.49, "RPBE": 2.5, "ωB97M-V on a cluster": 2.84}, "agreement": "The slab's 3 methods with dispersion span 0.17 eV, or 6% of r²SCAN+rVV10's value.", "zero_point_term_to_add_eV": {"r²SCAN+rVV10": -0.1}}, {"quantity": "reverse barrier", "definition": "The energy of the saddle less that of the path's end.", "eV": {"r²SCAN+rVV10": 0.46, "CCSD(T) on a cluster": 0.66, "HSE06-D3(BJ)": 0.44, "rev-vdW-DF2": 0.56, "RPBE": 0.61, "ωB97M-V on a cluster": 0.58}, "agreement": "The slab's 3 methods with dispersion span 0.12 eV, or 26% of r²SCAN+rVV10's value.", "zero_point_term_to_add_eV": {"r²SCAN+rVV10": 0.02}}, {"quantity": "reaction energy", "definition": "The energy of the products apart less that of the surface before the step. It's negative where the step releases energy. The surface after is the lowest of 3 relaxed forms.", "eV": {"r²SCAN+rVV10": 2.26, "CCSD(T) on a cluster": 2.28, "HSE06-D3(BJ)": 2.28, "rev-vdW-DF2": 2.01, "RPBE": 1.85, "ωB97M-V on a cluster": 2.36}, "agreement": "The slab's 3 methods with dispersion agree on the sign, and span 0.27 eV, or 12% of r²SCAN+rVV10's value. RPBE, without dispersion, has the same sign as r²SCAN+rVV10.", "zero_point_term_to_add_eV": {"r²SCAN+rVV10": -0.17}}, {"quantity": "reaction energy before anything leaves", "definition": "The energy of the path's end less that of the surface before the step.", "eV": {"r²SCAN+rVV10": 2.2, "CCSD(T) on a cluster": 2.2, "HSE06-D3(BJ)": 2.18, "rev-vdW-DF2": 1.93, "RPBE": 1.89, "ωB97M-V on a cluster": 2.26}, "agreement": "The slab's 3 methods with dispersion agree on the sign, and span 0.27 eV, or 12% of r²SCAN+rVV10's value. RPBE, without dispersion, has the same sign as r²SCAN+rVV10.", "zero_point_term_to_add_eV": {"r²SCAN+rVV10": -0.12}}, {"quantity": "desorption energy of what leaves", "definition": "The energy of the products apart less that of the path's end. It includes the surface's relaxation afterwards, and no barrier to it was searched for.", "eV": {"r²SCAN+rVV10": 0.06, "CCSD(T) on a cluster": 0.08, "HSE06-D3(BJ)": 0.1, "rev-vdW-DF2": 0.07, "RPBE": -0.05, "ωB97M-V on a cluster": 0.1}, "agreement": "The slab's 3 methods with dispersion agree on the sign, and span 0.04 eV. RPBE, without dispersion, has the opposite sign to r²SCAN+rVV10.", "zero_point_term_to_add_eV": {"r²SCAN+rVV10": -0.05}}], "rate_constants": {"about": "log₁₀ of rates in s⁻¹ over one saddle at one site, by harmonic transition-state theory. Each takes its method's energies, and r²SCAN+rVV10's quantum vibrations of the atoms that the zero-point terms cover, with those under 50 cm⁻¹ raised to that. The spread is that of the methods with dispersion. It isn't the whole error, since tunnelling, other paths, anharmonic motion and the other atoms' entropy are left out. None is given where a barrier is too low for the theory, or from a molecule that the method binds by under 3kT. They haven't been checked against measurements, and aren't rates of growth or etching.", "tables": [{"of": "From the surface before the step over the saddle.", "rates": [{"celsius": 400, "log10_per_second": {"r²SCAN+rVV10": -6.0, "CCSD(T) on a cluster": -7.5, "HSE06-D3(BJ)": -5.7, "rev-vdW-DF2": -4.7, "RPBE": -4.8, "ωB97M-V on a cluster": -7.4}, "spread_in_decades": 2.8}, {"celsius": 600, "log10_per_second": {"r²SCAN+rVV10": -1.5, "CCSD(T) on a cluster": -2.7, "HSE06-D3(BJ)": -1.3, "rev-vdW-DF2": -0.6, "RPBE": -0.6, "ωB97M-V on a cluster": -2.6}, "spread_in_decades": 2.1}, {"celsius": 800, "log10_per_second": {"r²SCAN+rVV10": 1.3, "CCSD(T) on a cluster": 0.3, "HSE06-D3(BJ)": 1.5, "rev-vdW-DF2": 2.1, "RPBE": 2.0, "ωB97M-V on a cluster": 0.4}, "spread_in_decades": 1.8}, {"celsius": 1000, "log10_per_second": {"r²SCAN+rVV10": 3.2, "CCSD(T) on a cluster": 2.4, "HSE06-D3(BJ)": 3.4, "rev-vdW-DF2": 3.9, "RPBE": 3.8, "ωB97M-V on a cluster": 2.5}, "spread_in_decades": 1.5}]}]}, "states": {"about": "All of these are r²SCAN+rVV10's, unless a key names another method. An atom's number is its place in the cell, and a bonded neighbour is any atom within about 1.3 times the sum of the covalent radii, which at a saddle can be a mere contact. Energies count from the surface before the step, with any arriving gas far away. An imaginary wavenumber is from DFT's curvature along a direction that the optimiser's model gave, so its size is a lower limit. Stiff vibrations are the harmonic ones above 1300 cm⁻¹, of the atoms around the reacting bonds alone. Bader's charges are left out where their basins were doubtful, and on a slab with covalent bonds between like atoms, where their signs can mislead. Löwdin's are on another scale, and are too positive by the electrons that their orbitals miss, as their mean shows. A slab's gap and edges are those of the whole thin slab at its k-points, surface states and underside included, so they aren't the material's own. Those points omit Γ, so they can overstate even the slab's gap, and serve only to compare states. Where a molecule has no bound empty level, its LUMO is a state of its box. The dipole is the whole cell's, and is positive where its positive end is on top.", "in_order": [{"state": "the surface before the step", "is": "a minimum", "energy_eV": 0.0, "lengths_Å": {"H159–H160": 3.48, "Si11–H159": 1.49, "Si12–H160": 1.49, "Si11–H160": 3.28}, "stiff_vibrations_per_cm": [2153, 2160], "bonded_neighbours_Å": {"Si11": "H159 1.49, C23 1.97, Si27 2.40, Si12 2.43", "Si12": "H160 1.49, Si24 2.33, Si28 2.37, Si11 2.43", "H159": "Si11 1.49", "H160": "Si12 1.49"}, "loewdin_charges_e": {"Si11": 0.41, "Si12": 0.14, "H159": -0.06, "H160": -0.04, "mean of all atoms": 0.04}, "gap_eV": {"r²SCAN+rVV10": 1.84, "HSE06-D3(BJ)": 2.3}, "band_edges_from_the_vacuum_eV": {"r²SCAN+rVV10": {"highest_filled": -5.36, "lowest_empty": -3.52}, "HSE06-D3(BJ)": {"highest_filled": -5.61, "lowest_empty": -3.31}}, "dipole_e_Å": 0.21}, {"state": "the path's start", "is": "a minimum", "energy_eV": 0.0, "lengths_Å": {"H159–H160": 3.48, "Si11–H159": 1.49, "Si12–H160": 1.49, "Si11–H160": 3.28}}, {"state": "the saddle", "is": "a saddle", "energy_eV": 2.66, "lengths_Å": {"H159–H160": 0.95, "Si11–H159": 1.7, "Si12–H160": 2.11, "Si11–H160": 1.75}, "angles_deg": {"Si11–H159–H160": 77, "Si12–H160–H159": 148}, "imaginary_wavenumber_per_cm": 796, "stiff_vibrations_per_cm": [1398, 1914], "bonded_neighbours_Å": {"Si11": "H159 1.70, H160 1.75, C23 1.93, Si27 2.39, Si12 2.42", "Si12": "Si24 2.36, Si28 2.40, Si11 2.42", "H159": "H160 0.95, Si11 1.70", "H160": "H159 0.95, Si11 1.75"}, "loewdin_charges_e": {"Si11": 0.51, "Si12": -0.22, "H159": 0.04, "H160": 0.15, "mean of all atoms": 0.04}, "gap_eV": {"r²SCAN+rVV10": 1.44, "HSE06-D3(BJ)": 1.83}, "dipole_e_Å": 0.2}, {"state": "the path's end", "is": "a minimum", "energy_eV": 2.2, "lengths_Å": {"H159–H160": 0.75, "Si11–H159": 3.2, "Si12–H160": 4.19, "Si11–H160": 3.09}, "stiff_vibrations_per_cm": [4365], "bonded_neighbours_Å": {"Si11": "C23 1.93, Si12 2.32, Si27 2.37", "Si12": "Si11 2.32, Si24 2.36, Si28 2.40", "H159": "H160 0.75", "H160": "H159 0.75"}, "loewdin_charges_e": {"Si11": 0.49, "Si12": -0.16, "H159": 0.03, "H160": 0.04, "mean of all atoms": 0.04}, "gap_eV": {"r²SCAN+rVV10": 1.16, "HSE06-D3(BJ)": 1.54}, "dipole_e_Å": 0.14}, {"state": "the surface after the step", "is": "a minimum", "bonded_neighbours_Å": {"Si11": "C23 1.93, Si12 2.31, Si27 2.37", "Si12": "Si11 2.31, Si24 2.36, Si28 2.39"}, "loewdin_charges_e": {"Si11": 0.48, "Si12": -0.15, "mean of all atoms": 0.04}, "gap_eV": {"r²SCAN+rVV10": 1.13, "HSE06-D3(BJ)": 1.51}, "band_edges_from_the_vacuum_eV": {"r²SCAN+rVV10": {"highest_filled": -5.07, "lowest_empty": -3.95}, "HSE06-D3(BJ)": {"highest_filled": -5.25, "lowest_empty": -3.74}}, "dipole_e_Å": 0.12}, {"state": "the leaving gas", "is": "a molecule of H₂", "lengths_Å": {"H159–H160": 0.74}, "stiff_vibrations_per_cm": [4427], "bonded_neighbours_Å": {"H159": "H160 0.74", "H160": "H159 0.74"}, "loewdin_charges_e": {"H159": 0.04, "H160": 0.04, "mean of all atoms": 0.04}, "homo_lumo_gap_eV": {"r²SCAN+rVV10": 10.91, "HSE06-D3(BJ)": 11.49}}]}, "structures": {"about": "Positions in Å of the reacting groups and the atoms that hold them, with the vacuum along +z. The slab is periodic in its plane, so two bonded atoms may be printed a cell apart. The minima and saddles are r²SCAN+rVV10's.", "the path's start": "Si11 8.26 7.34 14.61; Si12 10.66 7.61 14.90; C23 7.90 5.77 13.49; Si24 11.39 5.77 13.68; Si27 7.75 9.51 13.71; Si28 11.36 9.57 13.77; H159 7.60 7.13 15.93; H160 11.02 7.59 16.35", "the saddle": "Si11 8.45 7.39 14.32; Si12 10.74 7.61 15.10; C23 7.91 5.74 13.46; Si24 11.38 5.81 13.71; Si27 7.74 9.59 13.70; Si28 11.36 9.53 13.79; H159 7.93 7.19 15.93; H160 8.87 7.26 16.02", "the path's end": "Si11 8.60 7.42 14.19; Si12 10.73 7.59 15.09; C23 7.92 5.76 13.48; Si24 11.40 5.80 13.71; Si27 7.72 9.57 13.72; Si28 11.35 9.52 13.81; H159 6.30 7.10 16.40; H160 6.93 6.94 16.76"}, "run_times": ["relaxations with the learned potential PET-MAD and D3(BJ) (160 atoms): 36 s on 8 vCPUs (AMD EPYC).", "search for the step's paths with the learned potential PET-MAD and D3(BJ) (160 atoms): 966 s on 16 vCPUs (AMD EPYC).", "r²SCAN+rVV10 relaxation in our DFT code, with the learned potential PET-MAD choosing the steps, 4 runs (158 to 160 atoms): 51 to 77 s each on 16 vCPUs (AMD EPYC).", "r²SCAN+rVV10 single point in our DFT code, with a search for lower electronic states, 8 runs (158 to 160 atoms): 89 to 400 s each on 16 vCPUs (AMD EPYC).", "r²SCAN+rVV10 search for saddles and their ends in our DFT code, with the learned potential PET-MAD choosing the steps (160 atoms): 1,717 s on 16 vCPUs (AMD EPYC).", "r²SCAN+rVV10 relaxation of a molecule in our DFT code, with the learned potential PET-MAD choosing the steps (2 atoms): 12 s on 8 vCPUs (AMD EPYC).", "r²SCAN+rVV10 single point of a molecule in our DFT code, with a search for lower electronic states (2 atoms): 11 s on 8 vCPUs (AMD EPYC).", "rev-vdW-DF2 single point of a molecule in our DFT code, with a search for lower electronic states (2 atoms): 9 s on 8 vCPUs (AMD EPYC).", "RPBE single point of a molecule in our DFT code, with a search for lower electronic states (2 atoms): 5 s on 8 vCPUs (AMD EPYC).", "HSE06-D3(BJ) single point of a molecule in our DFT code, with a search for lower electronic states (2 atoms): 7 s on 8 vCPUs (AMD EPYC).", "rev-vdW-DF2 single point in our DFT code, with a search for lower electronic states (160 atoms): 76 s on 16 vCPUs (AMD EPYC).", "RPBE single point in our DFT code, with a search for lower electronic states (160 atoms): 45 s on 16 vCPUs (AMD EPYC).", "HSE06-D3(BJ) single point in our DFT code, with a search for lower electronic states (160 atoms): 24 s on one H200.", "rev-vdW-DF2 single points on 3 structures in our DFT code, with a search for lower electronic states (160 atoms): 191 s on 16 vCPUs (AMD EPYC).", "RPBE single points on 3 structures in our DFT code, with a search for lower electronic states (160 atoms): 141 s on 16 vCPUs (AMD EPYC).", "HSE06-D3(BJ) single points on 3 structures in our DFT code, with a search for lower electronic states (160 atoms): 81 s on one H200.", "r²SCAN+rVV10 force constants by finite differences in our DFT code, 4 runs (158 to 160 atoms): 410 to 561 s each on 16 vCPUs (AMD EPYC).", "r²SCAN+rVV10 force constants by finite differences in our DFT code (2 atoms): 18 s on 8 vCPUs (AMD EPYC).", "single points of a molecule or a capped cluster in HSE06-D3(BJ), ωB97M-V, r²SCAN+rVV10, in a triple-zeta basis, in our DFT code, 5 runs (2 to 26 atoms): 4 to 37 s each on 8 vCPUs (AMD EPYC).", "CCSD(T) of a molecule or a capped cluster in a triple-zeta basis, with MP2 in a quadruple-zeta one, in our DFT code, 4 runs (24 to 26 atoms): 150 to 266 s each on 32 vCPUs (AMD EPYC).", "CCSD(T) of a molecule or a capped cluster in a triple-zeta basis, with MP2 in a quadruple-zeta one, in our DFT code (2 atoms): 4 s on 8 vCPUs (AMD EPYC)."]}